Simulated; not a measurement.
{"formula": "NaMn3(HPO4)2(PO4)", "space_group": "C2/c", "property": "band gap and magnetic moments under pressure", "method": {"name": "r²SCAN+U (U = 1.7 eV on Mn), from cells of slightly less and more volume with the shape and atoms relaxed, at 0 K", "program": "dft", "known_error": "In our tests of r²SCAN on nine mostly stiff crystals without moments, the gap's dE/d ln V was on average 1.0 eV from the measured one and its dE/dP 7 meV per GPa, though a soft crystal's error per GPa can be many times that, and those tests say nothing of a magnet's slopes."}, "notes": ["The remaining notes are on the crystal's structure and ground state.", "In our tests on oxides of divalent Mn or Ni, the gap in r²SCAN with a U was mostly too narrow, by up to 1.8 eV.", "r²SCAN+U can choose the wrong magnetic order, or give one to a crystal that really has none."], "caution": "The crystal's structure or ground state is in some doubt; see the notes after the results.", "structure": {"cell": {"a": 12.191, "b": 12.395, "c": 6.662, "beta": 114.63}, "sites": [["Na", "4e", 0, 0.0498, 0.25], ["Mn", "4e", 0, 0.7189, 0.25], ["Mn", "8f", 0.2145, 0.1618, 0.6337], ["H", "8f", 0.1242, 0.4921, 0.812], ["P", "4e", 0, 0.3192, 0.25], ["P", "8f", 0.2121, 0.1093, 0.1099], ["O", "8f", 0.0374, 0.2466, 0.4581], ["O", "8f", 0.1048, 0.3924, 0.2621], ["O", "8f", 0.1492, 0.0012, 0.0918], ["O", "8f", 0.1502, 0.4119, 0.8475], ["O", "8f", 0.1539, 0.1726, 0.8933], ["O", "8f", 0.212, 0.1751, 0.3026]], "relaxed_in": "r²SCAN+U (U = 1.7 eV on Mn)", "starting_structure": "a calculated one from the Materials Project"}, "values": {"gap_slope_with_pressure_meV_per_GPa": 12.5, "gap_slope_with_log_volume_eV": -1.21, "least_direct_gap_slope_with_log_volume_eV": -1.6, "log_moment_slope_with_log_volume": 0.03, "hydrostatic_bulk_modulus_GPa": 97.2}, "ground_state": {"method": "r²SCAN+U", "program": "dft", "energy_above_hull_meV_per_atom": 0, "band_gap_eV": 3.87, "magnetic_order": "antiferromagnetic", "kind_of_order_is_decided_in_this_method": false}, "notes_on_the_results": {"notes": ["With 2% less and more volume (steps of 0.02 in ln V), and the shape and atoms relaxed, in the same magnetic order, the pressure changes by +2.06 and −1.83 GPa, which is a bulk modulus of 97.2 GPa. Each 1% of volume changes a by 0.41%, b by 0.30% and c by 0.30%, and the angles too.", "The r²SCAN+U gap changes by +21 meV when squeezed and by −28 meV when stretched, so dE/d ln V is −1.21 eV and dE/dP is 12.5 meV per GPa.", "The least direct gap changes by +30 meV when squeezed and by −34 meV when stretched, so its dE/d ln V is −1.60 eV and its dE/dP is 16.5 meV per GPa.", "The integral of the spin density's size, which is 0.71 μB per atom, changes by −0.05% when squeezed and by +0.05% when stretched, so d ln m/d ln V is 0.03.", "The remaining notes are on the crystal's structure and ground state.", "The magnetic order is undecided, since the lowest states are too close to rank with confidence.", "The gap depends on the order: in r²SCAN+U and on the same k-points, another state, with a net moment of 5.0 μB per formula unit, has a gap that is 0.06 eV wider."]}, "run_times": {"this_property": ["r²SCAN+U relaxation in a fixed cell, 7 runs (42 atoms, 90 k-points, spin-polarised): from 2.7 min (5 steps) to 4.1 min (7 steps) on 16 vCPUs (AMD EPYC), summing to 24 min.", "r²SCAN+U single point with band energies, 3 runs (42 atoms, 90 k-points, bands at 51 k-points, spin-polarised): 89 s to 1.8 min each on 16 vCPUs (AMD EPYC), summing to 4.8 min.", "Together these used 7.7 vCPU-hours."]}}